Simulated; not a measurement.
{"series": "A molecule parts over two of the surface's atoms (the etchant: HF; the proton's relay: none; the earlier steps: 1 × HF on one cation; the atoms to which its halves are drawn: a cation and O)", "what_changes": "the surface and its site", "about": "These values are gathered from the members' own records, and the series may have further members that aren't given here. A pair of members is compared in the methods that have both. The methods disagree on it if two put it in opposite orders, each by more than any stated margin, and it's otherwise too close to tell if one is within that margin. Signs are counted likewise. A percentage is null where the mean size is within the margin. Agreement between methods doesn't show that they're right.", "quantities": [{"quantity": "the barrier from the lowest earlier minimum on the surface to the saddle, in eV", "methods_and_checks": ["Plane-wave PAW DFT on slabs in the DFT code, with no zero-point terms. A learned potential proposed the structures, r²SCAN+rVV10 converged them, and any other method is a single point on those. This sort of step hasn't been checked against measurements. Where 17 saddles from the same search were set against experiments, mostly for small molecules on silicon and metals, r²SCAN+rVV10's energy from the gas was off by 0.38 eV on average (70% of their mean size), and too low in 16. RPBE has no dispersion term, so can put a state that dispersion binds, as it does a large adsorbed molecule, far too high. The methods' agreement is therefore also counted without it."], "members": [{"member": "bare amorphous HfO₂; Hf and O", "note": "Its own record lists a doubt. It's at Hf79, which its earlier steps chose, so other members may be at other sites of the glass. In its path's product the new halogen also bridges to a second cation, Hf60. Its path leads to *HfF–F + H (on 1 O), in a form 1.11 eV above the lowest product found in r²SCAN+rVV10. The barrier to that one wasn't calculated.", "r²SCAN+rVV10": 0.35, "HSE06-D3(BJ)": 0.43, "rev-vdW-DF2": 0.4, "RPBE": 0.6, "ωB97M-V": 0.43}, {"member": "bare anatase TiO₂(001); Ti and O", "note": "Its own record lists a doubt.", "r²SCAN+rVV10": 0.88, "HSE06-D3(BJ)": 0.96, "rev-vdW-DF2": 0.87, "RPBE": 0.88, "ωB97M-V": 0.91}, {"member": "bare anatase TiO₂(101); Ti and O", "r²SCAN+rVV10": 1.03, "HSE06-D3(BJ)": 1.15, "rev-vdW-DF2": 0.87, "RPBE": 0.62, "ωB97M-V": 1.2}, {"member": "bare monoclinic HfO₂(-111); Hf and O", "note": "Only a later part of the step has a saddle. In its path's product the new halogen lies nearer to a second cation, Hf98."}, {"member": "bare monoclinic HfO₂(001); Hf and O", "note": "A path with no barrier was found. In its path's product the new halogen lies nearer to a second cation, Hf82."}, {"member": "bare monoclinic ZrO₂(-111); Zr and O", "note": "Only a later part of the step has a saddle. In its path's product the new halogen lies nearer to a second cation, Zr98."}, {"member": "bare rutile TiO₂(110); Ti and O", "note": "Its own record lists a doubt.", "r²SCAN+rVV10": 0.91, "HSE06-D3(BJ)": 0.92, "rev-vdW-DF2": 0.8, "RPBE": 0.51, "ωB97M-V": 0.94}, {"member": "bare tetragonal SrTiO₃(001), TiO₂-ended; Ti and O", "note": "Its own record lists a doubt. Its path also pulls a cation from its site. Its path leads to *TiF–F + H (on 1 O), in a form 0.52 eV above the lowest product found in r²SCAN+rVV10. The barrier to that one wasn't calculated.", "r²SCAN+rVV10": 1.05, "HSE06-D3(BJ)": 1.1, "rev-vdW-DF2": 0.96, "RPBE": 0.77, "ωB97M-V": 1.18}, {"member": "bare α-Al₂O₃(0001); Al and O", "note": "Its own record lists a doubt.", "r²SCAN+rVV10": 0.53, "HSE06-D3(BJ)": 0.57, "rev-vdW-DF2": 0.57, "RPBE": 0.68, "ωB97M-V": 0.62}], "agreement": {"margin": 0.03, "all methods but RPBE": {"on_each_member's_sign": {"agree": 6, "disagree": 0}, "on_each_pair's_order": {"agree": 12, "disagree": 1, "too_close_to_tell": 2}}, "all methods": {"on_each_member's_sign": {"agree": 6, "disagree": 0}, "on_each_pair's_order": {"agree": 7, "disagree": 6, "too_close_to_tell": 2}}, "HSE06-D3(BJ) against r²SCAN+rVV10": {"on_each_member's_sign": {"agree": 6, "disagree": 0}, "on_each_pair's_order": {"agree": 13, "disagree": 0, "too_close_to_tell": 2}, "mean_difference": 0.0633, "mean_absolute_difference_as_percent_of_the_mean_size": 8.0, "mean_absolute_difference_in_changes_between_members_as_percent_of_their_mean_size": 13.9}, "rev-vdW-DF2 against r²SCAN+rVV10": {"on_each_member's_sign": {"agree": 6, "disagree": 0}, "on_each_pair's_order": {"agree": 12, "disagree": 0, "too_close_to_tell": 3}, "mean_difference": -0.0467, "mean_absolute_difference_as_percent_of_the_mean_size": 9.7, "mean_absolute_difference_in_changes_between_members_as_percent_of_their_mean_size": 31.4}, "ωB97M-V against r²SCAN+rVV10": {"on_each_member's_sign": {"agree": 6, "disagree": 0}, "on_each_pair's_order": {"agree": 13, "disagree": 0, "too_close_to_tell": 2}, "mean_difference": 0.0883, "mean_absolute_difference_as_percent_of_the_mean_size": 11.2, "mean_absolute_difference_in_changes_between_members_as_percent_of_their_mean_size": 20.1}, "RPBE against r²SCAN+rVV10": {"on_each_member's_sign": {"agree": 6, "disagree": 0}, "on_each_pair's_order": {"agree": 7, "disagree": 5, "too_close_to_tell": 3}, "mean_difference": -0.115, "mean_absolute_difference_as_percent_of_the_mean_size": 31.4, "mean_absolute_difference_in_changes_between_members_as_percent_of_their_mean_size": 104.0}}}, {"quantity": "the largest rise on the whole way from the reactants to the products, any desorption included, in eV", "methods_and_checks": ["Plane-wave PAW DFT on slabs in the DFT code, with no zero-point terms. A learned potential proposed the structures, r²SCAN+rVV10 converged them, and any other method is a single point on those. This sort of step hasn't been checked against measurements. Where 17 saddles from the same search were set against experiments, mostly for small molecules on silicon and metals, r²SCAN+rVV10's energy from the gas was off by 0.38 eV on average (70% of their mean size), and too low in 16. RPBE has no dispersion term, so can put a state that dispersion binds, as it does a large adsorbed molecule, far too high. The methods' agreement is therefore also counted without it."], "members": [{"member": "bare amorphous HfO₂; Hf and O", "note": "Its own record lists a doubt. It's at Hf79, which its earlier steps chose, so other members may be at other sites of the glass. In its path's product the new halogen also bridges to a second cation, Hf60. Its path leads to *HfF–F + H (on 1 O), in a form 1.11 eV above the lowest product found in r²SCAN+rVV10. The barrier to that one wasn't calculated.", "r²SCAN+rVV10": 0.35, "HSE06-D3(BJ)": 0.43, "rev-vdW-DF2": 0.4, "RPBE": 0.6, "ωB97M-V": 0.43}, {"member": "bare anatase TiO₂(001); Ti and O", "note": "Its own record lists a doubt.", "r²SCAN+rVV10": 0.88, "HSE06-D3(BJ)": 0.96, "rev-vdW-DF2": 0.87, "RPBE": 0.88, "ωB97M-V": 0.91}, {"member": "bare anatase TiO₂(101); Ti and O", "r²SCAN+rVV10": 1.03, "HSE06-D3(BJ)": 1.15, "rev-vdW-DF2": 0.87, "RPBE": 0.62, "ωB97M-V": 1.2}, {"member": "bare monoclinic HfO₂(-111); Hf and O", "note": "Only a later part of the step has a saddle. In its path's product the new halogen lies nearer to a second cation, Hf98."}, {"member": "bare monoclinic HfO₂(001); Hf and O", "note": "A path with no barrier was found. The rise from the adsorbed complex is unknown. In its path's product the new halogen lies nearer to a second cation, Hf82."}, {"member": "bare monoclinic ZrO₂(-111); Zr and O", "note": "Only a later part of the step has a saddle. In its path's product the new halogen lies nearer to a second cation, Zr98."}, {"member": "bare rutile TiO₂(110); Ti and O", "note": "Its own record lists a doubt.", "r²SCAN+rVV10": 0.91, "HSE06-D3(BJ)": 0.92, "rev-vdW-DF2": 0.8, "RPBE": 0.51, "ωB97M-V": 0.94}, {"member": "bare tetragonal SrTiO₃(001), TiO₂-ended; Ti and O", "note": "Its own record lists a doubt. Its path also pulls a cation from its site. Its path leads to *TiF–F + H (on 1 O), in a form 0.52 eV above the lowest product found in r²SCAN+rVV10. The barrier to that one wasn't calculated.", "r²SCAN+rVV10": 1.05, "HSE06-D3(BJ)": 1.1, "rev-vdW-DF2": 0.96, "RPBE": 0.77, "ωB97M-V": 1.18}, {"member": "bare α-Al₂O₃(0001); Al and O", "note": "Its own record lists a doubt.", "r²SCAN+rVV10": 0.53, "HSE06-D3(BJ)": 0.57, "rev-vdW-DF2": 0.57, "RPBE": 0.68, "ωB97M-V": 0.62}], "agreement": {"margin": 0.03, "all methods but RPBE": {"on_each_member's_sign": {"agree": 6, "disagree": 0}, "on_each_pair's_order": {"agree": 12, "disagree": 1, "too_close_to_tell": 2}}, "all methods": {"on_each_member's_sign": {"agree": 6, "disagree": 0}, "on_each_pair's_order": {"agree": 7, "disagree": 6, "too_close_to_tell": 2}}, "HSE06-D3(BJ) against r²SCAN+rVV10": {"on_each_member's_sign": {"agree": 6, "disagree": 0}, "on_each_pair's_order": {"agree": 13, "disagree": 0, "too_close_to_tell": 2}, "mean_difference": 0.0633, "mean_absolute_difference_as_percent_of_the_mean_size": 8.0, "mean_absolute_difference_in_changes_between_members_as_percent_of_their_mean_size": 13.9}, "rev-vdW-DF2 against r²SCAN+rVV10": {"on_each_member's_sign": {"agree": 6, "disagree": 0}, "on_each_pair's_order": {"agree": 12, "disagree": 0, "too_close_to_tell": 3}, "mean_difference": -0.0467, "mean_absolute_difference_as_percent_of_the_mean_size": 9.7, "mean_absolute_difference_in_changes_between_members_as_percent_of_their_mean_size": 31.4}, "ωB97M-V against r²SCAN+rVV10": {"on_each_member's_sign": {"agree": 6, "disagree": 0}, "on_each_pair's_order": {"agree": 13, "disagree": 0, "too_close_to_tell": 2}, "mean_difference": 0.0883, "mean_absolute_difference_as_percent_of_the_mean_size": 11.2, "mean_absolute_difference_in_changes_between_members_as_percent_of_their_mean_size": 20.1}, "RPBE against r²SCAN+rVV10": {"on_each_member's_sign": {"agree": 6, "disagree": 0}, "on_each_pair's_order": {"agree": 7, "disagree": 5, "too_close_to_tell": 3}, "mean_difference": -0.115, "mean_absolute_difference_as_percent_of_the_mean_size": 31.4, "mean_absolute_difference_in_changes_between_members_as_percent_of_their_mean_size": 104.0}}}, {"quantity": "the saddle's energy from the gas, in eV", "methods_and_checks": ["Plane-wave PAW DFT on slabs in the DFT code, with no zero-point terms. A learned potential proposed the structures, r²SCAN+rVV10 converged them, and any other method is a single point on those. This sort of step hasn't been checked against measurements. Where 17 saddles from the same search were set against experiments, mostly for small molecules on silicon and metals, r²SCAN+rVV10's energy from the gas was off by 0.38 eV on average (70% of their mean size), and too low in 16. RPBE has no dispersion term, so can put a state that dispersion binds, as it does a large adsorbed molecule, far too high. The methods' agreement is therefore also counted without it."], "members": [{"member": "bare amorphous HfO₂; Hf and O", "note": "Its own record lists a doubt. It's at Hf79, which its earlier steps chose, so other members may be at other sites of the glass. In its path's product the new halogen also bridges to a second cation, Hf60. Its path leads to *HfF–F + H (on 1 O), in a form 1.11 eV above the lowest product found in r²SCAN+rVV10. The barrier to that one wasn't calculated. ", "r²SCAN+rVV10": -0.26, "HSE06-D3(BJ)": -0.09, "rev-vdW-DF2": -0.09, "RPBE": 0.44, "ωB97M-V": -0.14}, {"member": "bare anatase TiO₂(001); Ti and O", "note": "Its own record lists a doubt.", "r²SCAN+rVV10": 0.11, "HSE06-D3(BJ)": 0.32, "rev-vdW-DF2": 0.27, "RPBE": 0.66, "ωB97M-V": 0.2}, {"member": "bare anatase TiO₂(101); Ti and O", "r²SCAN+rVV10": 0.2, "HSE06-D3(BJ)": 0.44, "rev-vdW-DF2": 0.19, "RPBE": 0.4, "ωB97M-V": 0.45}, {"member": "bare monoclinic HfO₂(-111); Hf and O", "note": "Only a later part of the step has a saddle. In its path's product the new halogen lies nearer to a second cation, Hf98."}, {"member": "bare monoclinic HfO₂(001); Hf and O", "note": "A path with no barrier was found. In its path's product the new halogen lies nearer to a second cation, Hf82."}, {"member": "bare monoclinic ZrO₂(-111); Zr and O", "note": "Only a later part of the step has a saddle. In its path's product the new halogen lies nearer to a second cation, Zr98."}, {"member": "bare rutile TiO₂(110); Ti and O", "note": "Its own record lists a doubt.", "r²SCAN+rVV10": -0.04, "HSE06-D3(BJ)": 0.11, "rev-vdW-DF2": 0.02, "RPBE": 0.29, "ωB97M-V": 0.1}, {"member": "bare tetragonal SrTiO₃(001), TiO₂-ended; Ti and O", "note": "Its own record lists a doubt. Its path also pulls a cation from its site. Its path leads to *TiF–F + H (on 1 O), in a form 0.52 eV above the lowest product found in r²SCAN+rVV10. The barrier to that one wasn't calculated.", "r²SCAN+rVV10": 0.02, "HSE06-D3(BJ)": 0.16, "rev-vdW-DF2": 0.09, "RPBE": 0.37, "ωB97M-V": 0.23}, {"member": "bare α-Al₂O₃(0001); Al and O", "note": "Its own record lists a doubt.", "r²SCAN+rVV10": -0.21, "HSE06-D3(BJ)": -0.07, "rev-vdW-DF2": -0.09, "RPBE": 0.3, "ωB97M-V": -0.04}], "agreement": {"margin": 0.03, "all methods but RPBE": {"on_each_member's_sign": {"agree": 4, "disagree": 1, "too_close_to_tell": 1}, "on_each_pair's_order": {"agree": 12, "disagree": 1, "too_close_to_tell": 2}}, "all methods": {"on_each_member's_sign": {"agree": 2, "disagree": 3, "too_close_to_tell": 1}, "on_each_pair's_order": {"agree": 7, "disagree": 5, "too_close_to_tell": 3}}, "HSE06-D3(BJ) against r²SCAN+rVV10": {"on_each_member's_sign": {"agree": 4, "disagree": 1, "too_close_to_tell": 1}, "on_each_pair's_order": {"agree": 14, "disagree": 0, "too_close_to_tell": 1}, "mean_difference": 0.175, "mean_absolute_difference_as_percent_of_the_mean_size": 125.0, "mean_absolute_difference_in_changes_between_members_as_percent_of_their_mean_size": 22.0}, "rev-vdW-DF2 against r²SCAN+rVV10": {"on_each_member's_sign": {"agree": 4, "disagree": 0, "too_close_to_tell": 2}, "on_each_pair's_order": {"agree": 13, "disagree": 1, "too_close_to_tell": 1}, "mean_difference": 0.095, "mean_absolute_difference_as_percent_of_the_mean_size": 70.2, "mean_absolute_difference_in_changes_between_members_as_percent_of_their_mean_size": 37.7}, "ωB97M-V against r²SCAN+rVV10": {"on_each_member's_sign": {"agree": 4, "disagree": 1, "too_close_to_tell": 1}, "on_each_pair's_order": {"agree": 14, "disagree": 0, "too_close_to_tell": 1}, "mean_difference": 0.163, "mean_absolute_difference_as_percent_of_the_mean_size": 116.7, "mean_absolute_difference_in_changes_between_members_as_percent_of_their_mean_size": 33.1}, "RPBE against r²SCAN+rVV10": {"on_each_member's_sign": {"agree": 2, "disagree": 3, "too_close_to_tell": 1}, "on_each_pair's_order": {"agree": 8, "disagree": 5, "too_close_to_tell": 2}, "mean_difference": 0.44, "mean_absolute_difference_as_percent_of_the_mean_size": 314.3, "mean_absolute_difference_in_changes_between_members_as_percent_of_their_mean_size": 100.0}}}, {"quantity": "the adsorption energy, in eV", "methods_and_checks": ["Plane-wave PAW DFT on slabs in the DFT code, with no zero-point terms. A learned potential proposed the structures, r²SCAN+rVV10 converged them, and any other method is a single point on those. This sort of step hasn't been checked against measurements. Where 17 saddles from the same search were set against experiments, mostly for small molecules on silicon and metals, r²SCAN+rVV10's energy from the gas was off by 0.38 eV on average (70% of their mean size), and too low in 16. RPBE has no dispersion term, so can put a state that dispersion binds, as it does a large adsorbed molecule, far too high. The methods' agreement is therefore also counted without it."], "members": [{"member": "bare amorphous HfO₂; Hf and O", "note": "Its own record lists a doubt. It's at Hf79, which its earlier steps chose, so other members may be at other sites of the glass. In its path's product the new halogen also bridges to a second cation, Hf60. ", "r²SCAN+rVV10": -0.61, "HSE06-D3(BJ)": -0.52, "rev-vdW-DF2": -0.49, "RPBE": -0.17, "ωB97M-V": -0.57}, {"member": "bare anatase TiO₂(001); Ti and O", "note": "Its own record lists a doubt.", "HSE06-D3(BJ)": -0.64, "rev-vdW-DF2": -0.6, "RPBE": -0.22, "ωB97M-V": -0.71}, {"member": "bare anatase TiO₂(101); Ti and O", "HSE06-D3(BJ)": -0.71, "rev-vdW-DF2": -0.68, "RPBE": -0.22, "ωB97M-V": -0.75}, {"member": "bare monoclinic HfO₂(-111); Hf and O", "note": "Its own record lists a doubt. Its path starts with one bond already parted, for which no saddle was located. In its path's product the new halogen lies nearer to a second cation, Hf98.", "r²SCAN+rVV10": -1.29, "HSE06-D3(BJ)": -1.13, "rev-vdW-DF2": -1.11, "RPBE": -0.65, "ωB97M-V": -1.21}, {"member": "bare monoclinic HfO₂(001); Hf and O", "note": "In its path's product the new halogen lies nearer to a second cation, Hf82.", "r²SCAN+rVV10": -0.88, "HSE06-D3(BJ)": -0.7, "rev-vdW-DF2": -0.68, "RPBE": -0.22, "ωB97M-V": -0.79}, {"member": "bare monoclinic ZrO₂(-111); Zr and O", "note": "Its own record lists a doubt. Its path starts with one bond already parted, for which no saddle was located. In its path's product the new halogen lies nearer to a second cation, Zr98.", "r²SCAN+rVV10": -1.24, "HSE06-D3(BJ)": -1.11, "rev-vdW-DF2": -1.08, "RPBE": -0.63, "ωB97M-V": -1.18}, {"member": "bare rutile TiO₂(110); Ti and O", "note": "Its own record lists a doubt.", "HSE06-D3(BJ)": -0.81, "rev-vdW-DF2": -0.78, "RPBE": -0.22}, {"member": "bare tetragonal SrTiO₃(001), TiO₂-ended; Ti and O", "note": "Its own record lists a doubt. Its path also pulls a cation from its site.", "r²SCAN+rVV10": -1.03, "HSE06-D3(BJ)": -0.94, "rev-vdW-DF2": -0.88, "RPBE": -0.4}, {"member": "bare α-Al₂O₃(0001); Al and O", "note": "Its own record lists a doubt.", "r²SCAN+rVV10": -0.74, "HSE06-D3(BJ)": -0.64, "rev-vdW-DF2": -0.67, "RPBE": -0.38, "ωB97M-V": -0.66}]}, {"quantity": "the reaction energy, in eV", "methods_and_checks": ["Plane-wave PAW DFT on slabs in the DFT code, with no zero-point terms. A learned potential proposed the structures, r²SCAN+rVV10 converged them, and any other method is a single point on those. This sort of step hasn't been checked against measurements. Where 17 saddles from the same search were set against experiments, mostly for small molecules on silicon and metals, r²SCAN+rVV10's energy from the gas was off by 0.38 eV on average (70% of their mean size), and too low in 16. RPBE has no dispersion term, so can put a state that dispersion binds, as it does a large adsorbed molecule, far too high. The methods' agreement is therefore also counted without it."], "members": [{"member": "bare amorphous HfO₂; Hf and O", "note": "Its own record lists a doubt. It's at Hf79, which its earlier steps chose, so other members may be at other sites of the glass. Its path ends as *HfF–F + H (on 1 O), where F96 is shared with Hf60. It's to the lowest product found, which is at another bond or site than the path. The path's own is -0.55 eV in r²SCAN+rVV10, from a higher form of the surface. The lowest product also has Hf74–F94 formed, compared with the higher form of the surface. The lowest product found is another form of *HfF–F + H (on 1 O). This value counts from a form of the surface 0.24 eV below the prepared one in r²SCAN+rVV10. ", "r²SCAN+rVV10": -1.42, "HSE06-D3(BJ)": -1.24, "rev-vdW-DF2": -1.15, "RPBE": -0.63, "ωB97M-V": -1.43}, {"member": "bare anatase TiO₂(001); Ti and O", "note": "Its own record lists a doubt. Its path ends as *TiF–F + H (on 1 OH). It's to the lowest product found, which is at another bond or site than the path. The path's own is -1.02 eV in r²SCAN+rVV10. The lowest product also has Ti92–F109 formed, which its energy includes.", "r²SCAN+rVV10": -1.07, "rev-vdW-DF2": -0.78, "RPBE": -0.15, "ωB97M-V": -0.99}, {"member": "bare anatase TiO₂(101); Ti and O", "note": "Its path ends as *TiF–F + H (on 1 O). It's to the lowest product found, which is at another bond or site than the path. The path's own is +0.12 eV in r²SCAN+rVV10. The lowest product also has O109–Ti133 parted, which its energy includes.", "r²SCAN+rVV10": -0.11, "HSE06-D3(BJ)": 0.1, "rev-vdW-DF2": -0.03, "RPBE": 0.2, "ωB97M-V": 0.03}, {"member": "bare monoclinic HfO₂(-111); Hf and O", "note": "Its own record lists a doubt. Its path ends as *HfF–F + H (on 1 O), where F111 is shared with Hf98. It's to the lowest product found, which is at another bond or site than the path. The path's own is -1.54 eV in r²SCAN+rVV10. The lowest product also has Hf98–F109 formed, which its energy includes. The lowest product found is another form of *HfF–F + H (on 1 O). ", "r²SCAN+rVV10": -1.92, "HSE06-D3(BJ)": -1.71, "rev-vdW-DF2": -1.62, "RPBE": -1.07, "ωB97M-V": -1.93}, {"member": "bare monoclinic HfO₂(001); Hf and O", "note": "In its path's product the new halogen lies nearer to a second cation, Hf82. Its path ends as *HfF–F + H (on 1 O), where F99 is shared with Hf82.", "r²SCAN+rVV10": -2.65, "HSE06-D3(BJ)": -2.5, "rev-vdW-DF2": -2.29, "RPBE": -1.7, "ωB97M-V": -2.64}, {"member": "bare monoclinic ZrO₂(-111); Zr and O", "note": "Its own record lists a doubt. In its path's product the new halogen lies nearer to a second cation, Zr98. Its path ends as *ZrF–F + H (on 1 O), where F111 is shared with Zr98.", "HSE06-D3(BJ)": -1.38, "rev-vdW-DF2": -1.28, "RPBE": -0.77, "ωB97M-V": -1.51}, {"member": "bare rutile TiO₂(110); Ti and O", "note": "Its own record lists a doubt. Its path ends as *TiF–F + H (on 1 O).", "r²SCAN+rVV10": -0.41, "HSE06-D3(BJ)": -0.18, "rev-vdW-DF2": -0.33, "RPBE": -0.05, "ωB97M-V": -0.23}, {"member": "bare tetragonal SrTiO₃(001), TiO₂-ended; Ti and O", "note": "Its own record lists a doubt. Its path also pulls a cation from its site. Its path ends as *TiF–F + H (on 1 O). It's to the lowest product found, which is at another bond or site than the path. The path's own is -0.80 eV in r²SCAN+rVV10. The lowest product also has Ti81–O94, Ti81–O102 and Ti82–F105 formed, and Sr65–O89, Sr69–O89, O77–Ti81, Ti81–O93 and Ti81–O101 parted, which its energy includes. The lowest product found is another form of *TiF–F + H (on 1 O).", "r²SCAN+rVV10": -1.32, "HSE06-D3(BJ)": -1.22, "rev-vdW-DF2": -1.19, "RPBE": -1.11, "ωB97M-V": -1.22}, {"member": "bare α-Al₂O₃(0001); Al and O", "note": "Its own record lists a doubt. Its path ends as *AlF–F + H (on 1 O). It's to the lowest product found, which is at another bond or site than the path. The path's own is -0.44 eV in r²SCAN+rVV10.", "r²SCAN+rVV10": -0.86, "HSE06-D3(BJ)": -0.73, "rev-vdW-DF2": -0.69, "RPBE": -0.29, "ωB97M-V": -0.7}]}]}